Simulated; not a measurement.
{"material": "La₀.₅Bi₀.₅ScO₃/KTa₀.₂₅Sb₀.₇₅O₃ on La₀.₅Bi₀.₅ScO₃(001)", "family": "junctions of perovskite oxides", "design": {"substrate": "La0.5Bi0.5ScO3", "face": "001", "first": "La0.5Bi0.5ScO3", "second": "KTa0.25Sb0.75O3"}, "junction": "La₀.₅Bi₀.₅ScO₃/KTa₀.₂₅Sb₀.₇₅O₃ on La₀.₅Bi₀.₅ScO₃(001)", "structure": "perovskite", "substrate": "La₀.₅Bi₀.₅ScO₃", "face": "(001)", "method": {"program": "dft", "version": "0.2.0 for most permittivities and relaxations of superlattices", "settings": "PAW at 520 eV. Each layer is relaxed in r²SCAN as a strained bulk crystal. Its band edges are those of a dielectric-dependent hybrid, which is PBE0 with its share of exact exchange set once to the inverse of the layer's electronic permittivity in r²SCAN. r²SCAN adds the shifts from a finer k-mesh and from spin–orbit coupling. The potentials at the atoms of an r²SCAN superlattice line up the two layers, whose middles are held while the interfaces relax, and the barriers are the mean of its two interfaces'."}, "check_against_measurements": {"summary": "The barrier for holes was compared with five measured junctions (Schafranek et al., 2011; Treske et al., 2015; Baniecki et al., 2017; Kim et al., 2019; Hoffmann et al., 2026), which are too few for a verdict. Two of the five are photoemission values that their authors think 0.3 and 0.4 eV too small, and two more junctions were left out since laboratories disagree. Its mean error was 0.58 eV in a value, more than the measured values' mean size of 0.34 eV, and 0.43 eV in a change between two junctions, which beats predicting no change (0.73 eV) only through one of the five. Two barriers calculated as 1.1 eV were measured as 0.16 and 0.30 eV, and one calculated as −0.54 eV as 0.15 eV. HSE06, which hadn't been chosen beforehand, did better on the same five, with 0.37 eV in a value and 0.16 eV in a change. The barrier for electrons did worse than predicting no change, with a mean error of 1.2 eV on six junctions, whose values were derived from valence offsets and gaps, or from tunnelling fits that their authors call underestimates (Kim et al., 2017 and 2019; Cho et al., 2021). Alloys and the gaps are unchecked.", "properties": {"barrier for holes": {"bar": "missed, with too few cases, an error in a change of 0.43 eV, against a bar of 0.35 and 0.73 for predicting no change, and an error in a value of 0.58 eV, against a bar of 0.17", "least_change_taken_as_resolved": "0.75 eV"}}, "failed": {"barrier for electrons": "an error in a change of 0.83 eV, against a bar of 0.13 and 0.27 for predicting no change"}}, "warnings": "An alloy is one small ordered cell, the interfaces are undoped, and the atoms don't vibrate. Whether a layer could be grown, or would relax its strain, separate or take another structure, is untested. Each bulk layer keeps a centre of inversion, so a ferroelectric is calculated unpolarised. The superlattice's free planes can polarise. In five junctions with a titanate, barring their moves in the plane changed the r²SCAN line-up by up to 0.05 eV. Relaxed in the DFT code's r²SCAN, eleven alloys' lattice constants lay from 0.1% below to 0.8% above the interpolated ones, so an alloy's strains can be out by that much. Two B cations in equal amounts are in rock-salt order, whose gap may be far from a random alloy's. The layers share an AO plane at one interface and a BO₂ plane at the other, and the barriers are the mean of the two. Those planes leave no charge even where the cations' valences differ, so any electron gas is left out.", "definitions": "The barrier for electrons is the second layer's conduction edge less the first's, and that for holes is the first's valence edge less the second's. Of the four methods, the last is the result, and the only one that the check against measurements speaks of. The substrate only sets the lattice in the plane. Strain is positive under tension, against a lattice that in an alloy is interpolated linearly between calculated ones.", "barriers_from_the_first_layer_into_the_second_eV": {"r²SCAN": {"electrons": -3.164, "holes": 0.748}, "HSE06": {"electrons": -3.315, "holes": 1.133}, "dielectric-dependent hybrid": {"electrons": -3.203, "holes": 1.306}, "that hybrid with spin–orbit coupling": {"electrons": -2.534, "holes": 1.307}}, "calculated_alignment": "staggered (type II)", "layers": [{"material": "La₀.₅Bi₀.₅ScO₃", "is_an_ordered_model_of_an_alloy": true, "strains_along_the_cell_vectors_in_the_plane_percent": [0.0, 0.0], "principal_strains_in_the_plane_percent": [0.0, 0.0], "strain_along_the_growth_percent": 0.16, "mean_bonds_A": {"Sc–O": 2.114}, "mean_B_O_B_angles_degrees": {"in the plane": 146.1, "across the plane": 146.1}, "electronic_permittivity_r2scan": 5.33, "share_of_exact_exchange": 0.188, "orbitals_of_the_edges_r2scan": {"valence": {"O 2p": 0.802, "La 5d": 0.007, "La 4f": 0.01, "Bi 6s": 0.16, "Bi 6p": 0.013}, "conduction": {"O 2s": 0.057, "O 2p": 0.153, "Sc 3d": 0.211, "La 5d": 0.021, "La 4f": 0.03, "Bi 6p": 0.515}}, "gap_eV": {"r²SCAN": 3.518, "HSE06": 4.249, "dielectric-dependent hybrid": 4.503, "that hybrid with spin–orbit coupling": 3.841}, "structure_before_relaxing_A": {"symbols": ["O", "O", "O", "O", "O", "O", "O", "O", "O", "O", "O", "O", "Sc", "Sc", "Sc", "Sc", "La", "Bi", "La", "Bi"], "cell": [[5.715, 0.0, 0.0], [0.0, 5.715, 0.0], [0.0, 0.0, 8.082]], "positions": [[1.285875, 1.571625, -0.202056], [4.143375, 1.285875, 0.202056], [1.571625, 4.429125, -0.202056], [4.429125, 4.143375, 0.202056], [0.285742, 0.0, 2.0205], [2.571758, 2.8575, 2.0205], [1.285875, 1.571625, 4.243056], [4.143375, 1.285875, 3.838944], [1.571625, 4.429125, 4.243056], [4.429125, 4.143375, 3.838944], [-0.285742, 0.0, 6.0615], [3.143242, 2.8575, 6.0615], [0.0, 0.0, 0.0], [2.8575, 2.8575, 0.0], [0.0, 0.0, 4.041], [2.8575, 2.8575, 4.041], [2.8575, 0.0, 2.0205], [0.0, 2.8575, 2.0205], [2.8575, 0.0, 6.0615], [0.0, 2.8575, 6.0615]]}, "structure_after_relaxing_A": {"symbols": ["O", "O", "O", "O", "O", "O", "O", "O", "O", "O", "O", "O", "Sc", "Sc", "Sc", "Sc", "La", "Bi", "La", "Bi"], "cell": [[5.715, 0.0, 0.0], [0.0, 5.715, 0.0], [0.0, 0.0, 8.095219]], "positions": [[1.134946, 1.727831, 7.595551], [3.952034, 1.107837, 0.348585], [1.762966, 4.607163, 7.746634], [4.580054, 3.987169, 0.499668], [0.543138, 0.193745, 2.023805], [2.218778, 3.004844, 2.023805], [1.134946, 1.727831, 4.547277], [3.952034, 1.107837, 3.699024], [1.762966, 4.607163, 4.396194], [4.580054, 3.987169, 3.547942], [5.171862, -0.193745, 6.071414], [3.496222, 2.710156, 6.071414], [0.0, 0.0, -0.0], [2.8575, 2.8575, -0.0], [0.0, 0.0, 4.047609], [2.8575, 2.8575, 4.047609], [2.888488, -0.229472, 2.023805], [-0.061636, 2.673744, 2.023805], [2.826512, 0.229472, 6.071414], [0.061636, 3.041256, 6.071414]]}}, {"material": "KTa₀.₂₅Sb₀.₇₅O₃", "is_an_ordered_model_of_an_alloy": true, "strains_along_the_cell_vectors_in_the_plane_percent": [1.76, 1.76], "principal_strains_in_the_plane_percent": [1.76, 1.76], "strain_along_the_growth_percent": -0.73, "mean_bonds_A": {"Ta–O": 2.003, "Sb–O": 2.004}, "mean_B_O_B_angles_degrees": {"in the plane": 180.0, "across the plane": 180.0}, "electronic_permittivity_r2scan": 4.35, "share_of_exact_exchange": 0.23, "orbitals_of_the_edges_r2scan": {"valence": {"O 2p": 1.0}, "conduction": {"O 2s": 0.195, "O 2p": 0.242, "Ta 6s": 0.036, "Sb 5s": 0.503, "K 4s": 0.014}}, "gap_eV": {"r²SCAN": 1.103, "HSE06": 2.067, "dielectric-dependent hybrid": 2.605, "that hybrid with spin–orbit coupling": 2.615}, "structure_before_relaxing_A": {"symbols": ["O", "O", "O", "O", "O", "O", "O", "O", "O", "O", "O", "O", "Ta", "Sb", "Sb", "Sb", "K", "K", "K", "K"], "cell": [[5.715, 0.0, 0.0], [0.0, 5.715, 0.0], [0.0, 0.0, 7.859165]], "positions": [[1.285875, 1.571625, -0.196485], [4.143375, 1.285875, 0.196485], [1.571625, 4.429125, -0.196485], [4.429125, 4.143375, 0.196485], [0.285742, 0.0, 1.964791], [2.571758, 2.8575, 1.964791], [1.285875, 1.571625, 4.126067], [4.143375, 1.285875, 3.733098], [1.571625, 4.429125, 4.126067], [4.429125, 4.143375, 3.733098], [-0.285742, 0.0, 5.894374], [3.143242, 2.8575, 5.894374], [0.0, 0.0, 0.0], [2.8575, 2.8575, 0.0], [0.0, 0.0, 3.929582], [2.8575, 2.8575, 3.929582], [2.8575, 0.0, 1.964791], [0.0, 2.8575, 1.964791], [2.8575, 0.0, 5.894374], [0.0, 2.8575, 5.894374]]}, "structure_after_relaxing_A": {"symbols": ["O", "O", "O", "O", "O", "O", "O", "O", "O", "O", "O", "O", "Ta", "Sb", "Sb", "Sb", "K", "K", "K", "K"], "cell": [[5.715, 0.0, 0.0], [0.0, 5.715, 0.0], [-0.0, -2.5e-05, 7.883682]], "positions": [[1.426449, 1.426398, 7.883615], [4.28856, 1.426434, 4.5e-05], [1.42644, 4.288541, 7.883637], [4.288551, 4.288577, 6.8e-05], [5.8e-05, 7e-06, 1.974883], [2.857335, 2.857469, 1.973759], [1.429663, 1.429592, 3.941943], [4.285416, 1.429652, 3.941779], [1.429584, 4.285323, 3.941903], [4.285337, 4.285383, 3.941739], [5.714941, -3.3e-05, 5.9088], [2.857665, 2.857506, 5.909923], [-0.0, -0.0, -0.0], [2.8575, 2.8575, -0.0], [-0.0, -1.3e-05, 3.941841], [2.8575, 2.857487, 3.941841], [2.857484, -8e-06, 1.981519], [-1.5e-05, 2.857488, 1.98149], [2.857516, -1.7e-05, 5.902164], [1.5e-05, 2.857487, 5.902192]]}}], "superlattice": {"thicknesses_A": {"KTa₀.₂₅Sb₀.₇₅O₃": 21.7, "La₀.₅Bi₀.₅ScO₃": 26.3}, "atoms_held": [1, 3, 6, 8, 11, 14, 17, 20, 23, 26, 29, 31, 34, 36, 39, 42, 45, 48, 51, 53, 56, 59, 63, 66, 70, 73, 76, 79, 82, 85, 89, 92, 95, 98, 102, 105, 108, 111, 115, 118], "structure_before_relaxing_A": {"symbols": ["O", "O", "O", "O", "O", "O", "O", "O", "O", "O", "O", "O", "O", "O", "O", "O", "O", "O", "O", "O", "O", "O", "O", "O", "O", "O", "O", "O", "O", "O", "O", "O", "O", "Ta", "Ta", "Ta", "Sb", "Sb", "Sb", "Sb", "Sb", "Sb", "Sb", "Sb", "K", "K", "K", "K", "K", "K", "K", "K", "K", "K", "K", "O", "O", "O", "O", "O", "O", "O", "O", "O", "O", "O", "O", "O", "O", "O", "O", "O", "O", "O", "O", "O", "O", "O", "O", "O", "O", "O", "O", "O", "O", "O", "O", "O", "O", "O", "O", "O", "O", "O", "Sc", "Sc", "Sc", "Sc", "Sc", "Sc", "Sc", "Sc", "Sc", "Sc", "Sc", "Sc", "Sc", "La", "La", "La", "Bi", "Bi", "Bi", "La", "La", "La", "La", "Bi", "Bi", "Bi"], "cell": [[5.715, 0.0, 0.0], [0.0, 5.715, 0.0], [0.0, -6.9e-05, 47.989587]], "positions": [[1.426449, 1.426354, 47.98952], [1.426449, 1.426398, 7.883615], [1.426449, 1.426373, 15.767297], [4.28856, 1.426409, 7.883727], [4.28856, 1.426384, 15.767409], [1.42644, 4.288497, 47.989542], [1.42644, 4.288541, 7.883637], [1.42644, 4.288516, 15.767319], [4.288551, 4.288552, 7.88375], [4.288551, 4.288527, 15.767432], [5.8e-05, 7e-06, 1.974883], [5.8e-05, 5.714982, 9.858565], [5.8e-05, 5.714957, 17.742247], [2.857335, 2.857469, 1.973759], [2.857335, 2.857444, 9.857441], [2.857335, 2.857419, 17.741123], [1.429663, 1.429592, 3.941943], [1.429663, 1.429567, 11.825625], [1.429663, 1.429542, 19.709307], [4.285416, 1.429652, 3.941779], [4.285416, 1.429627, 11.825461], [4.285416, 1.429602, 19.709143], [1.429584, 4.285323, 3.941903], [1.429584, 4.285298, 11.825585], [1.429584, 4.285273, 19.709267], [4.285337, 4.285383, 3.941739], [4.285337, 4.285358, 11.825421], [4.285337, 4.285333, 19.709103], [5.714941, 5.714967, 5.9088], [5.714941, 5.714942, 13.792482], [2.857665, 2.857506, 5.909923], [2.857665, 2.857481, 13.793605], [2.857665, 2.857456, 21.677287], [0.0, 0.0, -0.0], [0.0, 5.714975, 7.883682], [0.0, 5.71495, 15.767364], [2.8575, 2.857475, 7.883682], [2.8575, 2.85745, 15.767364], [0.0, 5.714987, 3.941841], [0.0, 5.714962, 11.825523], [0.0, 5.714937, 19.709205], [2.8575, 2.857487, 3.941841], [2.8575, 2.857462, 11.825523], [2.8575, 2.857437, 19.709205], [2.857484, 5.714992, 1.981519], [2.857484, 5.714967, 9.865201], [2.857484, 5.714942, 17.748883], [5.714985, 2.857488, 1.98149], [5.714985, 2.857463, 9.865172], [5.714985, 2.857438, 17.748854], [2.857516, 5.714983, 5.902164], [2.857516, 5.714958, 13.785846], [1.5e-05, 2.857487, 5.902192], [1.5e-05, 2.857462, 13.785874], [1.5e-05, 2.857437, 21.669556], [1.134946, 1.727762, 23.204262], [1.134946, 1.727762, 31.299481], [1.134946, 1.727762, 39.3947], [3.952034, 1.107768, 24.052515], [3.952034, 1.107768, 32.147734], [3.952034, 1.107768, 40.242953], [3.952034, 1.107837, 0.348585], [1.762966, 4.607094, 23.355345], [1.762966, 4.607094, 31.450564], [1.762966, 4.607094, 39.545783], [4.580054, 3.9871, 24.203598], [4.580054, 3.9871, 32.298817], [4.580054, 3.9871, 40.394036], [4.580054, 3.987169, 0.499668], [0.543138, 0.193676, 25.727735], [0.543138, 0.193676, 33.822954], [0.543138, 0.193676, 41.918173], [2.218778, 3.004775, 25.727735], [2.218778, 3.004775, 33.822954], [2.218778, 3.004775, 41.918173], [1.134946, 1.727762, 28.251207], [1.134946, 1.727762, 36.346426], [1.134946, 1.727762, 44.441645], [3.952034, 1.107768, 27.402954], [3.952034, 1.107768, 35.498173], [3.952034, 1.107768, 43.593392], [1.762966, 4.607094, 28.100124], [1.762966, 4.607094, 36.195343], [1.762966, 4.607094, 44.290562], [4.580054, 3.9871, 27.251872], [4.580054, 3.9871, 35.347091], [4.580054, 3.9871, 43.44231], [5.171862, 5.521186, 21.680125], [5.171862, 5.521186, 29.775344], [5.171862, 5.521186, 37.870563], [5.171862, 5.521186, 45.965782], [3.496222, 2.710087, 29.775344], [3.496222, 2.710087, 37.870563], [3.496222, 2.710087, 45.965782], [-0.0, 5.714931, 23.70393], [-0.0, 5.714931, 31.799149], [-0.0, 5.714931, 39.894368], [2.8575, 2.857431, 23.70393], [2.8575, 2.857431, 31.799149], [2.8575, 2.857431, 39.894368], [2.8575, 2.8575, 0.0], [-0.0, 5.714931, 27.751539], [-0.0, 5.714931, 35.846758], [-0.0, 5.714931, 43.941977], [2.8575, 2.857431, 27.751539], [2.8575, 2.857431, 35.846758], [2.8575, 2.857431, 43.941977], [2.888488, 5.485459, 25.727735], [2.888488, 5.485459, 33.822954], [2.888488, 5.485459, 41.918173], [5.653364, 2.673675, 25.727735], [5.653364, 2.673675, 33.822954], [5.653364, 2.673675, 41.918173], [2.826512, 0.229403, 21.680125], [2.826512, 0.229403, 29.775344], [2.826512, 0.229403, 37.870563], [2.826512, 0.229403, 45.965782], [0.061636, 3.041187, 29.775344], [0.061636, 3.041187, 37.870563], [0.061636, 3.041187, 45.965782]]}, "structure_after_relaxing_A": {"symbols": ["O", "O", "O", "O", "O", "O", "O", "O", "O", "O", "O", "O", "O", "O", "O", "O", "O", "O", "O", "O", "O", "O", "O", "O", "O", "O", "O", "O", "O", "O", "O", "O", "O", "Ta", "Ta", "Ta", "Sb", "Sb", "Sb", "Sb", "Sb", "Sb", "Sb", "Sb", "K", "K", "K", "K", "K", "K", "K", "K", "K", "K", "K", "O", "O", "O", "O", "O", "O", "O", "O", "O", "O", "O", "O", "O", "O", "O", "O", "O", "O", "O", "O", "O", "O", "O", "O", "O", "O", "O", "O", "O", "O", "O", "O", "O", "O", "O", "O", "O", "O", "O", "Sc", "Sc", "Sc", "Sc", "Sc", "Sc", "Sc", "Sc", "Sc", "Sc", "Sc", "Sc", "Sc", "La", "La", "La", "Bi", "Bi", "Bi", "La", "La", "La", "La", "Bi", "Bi", "Bi"], "cell": [[5.715, 0.0, 0.0], [0.0, 5.715, 0.0], [0.0, -6.9e-05, 47.989587]], "positions": [[1.249632, 1.473716, 47.597608], [1.426449, 1.426398, 7.883615], [1.417894, 1.4283, 15.73846], [4.28856, 1.426409, 7.883727], [4.281399, 1.429007, 15.792472], [1.553325, 4.48889, 47.608611], [1.42644, 4.288541, 7.883637], [1.417728, 4.288535, 15.740543], [4.288551, 4.288552, 7.88375], [4.281072, 4.288308, 15.794508], [0.101824, 0.008707, 1.956465], [5.8e-05, 5.714982, 9.858565], [0.07946, 5.719243, 17.736711], [2.777227, 2.849996, 2.023199], [2.857335, 2.857444, 9.857441], [2.720462, 2.853286, 17.73333], [1.427113, 1.408449, 3.996644], [1.429663, 1.429567, 11.825625], [1.458737, 1.391197, 19.874267], [4.300883, 1.41465, 3.923474], [4.285416, 1.429627, 11.825461], [4.244654, 1.399231, 19.588447], [1.418303, 4.286808, 3.990059], [1.429584, 4.285298, 11.825585], [1.485032, 4.354177, 19.861304], [4.297192, 4.293192, 3.917082], [4.285337, 4.285358, 11.825421], [4.259823, 4.306917, 19.570168], [5.698769, 5.71096, 5.930384], [5.714941, 5.714942, 13.792482], [2.885407, 2.856858, 5.908426], [2.857665, 2.857481, 13.793605], [3.064741, 2.80661, 21.596424], [-0.040413, 0.024987, 0.013486], [0.0, 5.714975, 7.883682], [0.007284, 5.716135, 15.759649], [2.8575, 2.857475, 7.883682], [2.849549, 2.858862, 15.758484], [0.009534, 5.708482, 3.959989], [0.0, 5.714962, 11.825523], [-0.031946, 5.716259, 19.699319], [2.851755, 2.850598, 3.943194], [2.8575, 2.857462, 11.825523], [2.877824, 2.879955, 19.688707], [2.859135, 5.699327, 2.013718], [2.857484, 5.714967, 9.865201], [2.838876, 5.721635, 17.714719], [5.714459, 2.836033, 2.022278], [5.714985, 2.857463, 9.865172], [5.707921, 2.855961, 17.735005], [2.864263, 5.711448, 5.905948], [2.857516, 5.714958, 13.785846], [-0.002563, 2.854007, 5.906113], [1.5e-05, 2.857462, 13.785874], [0.018251, 2.907143, 21.758958], [1.361023, 1.516459, 23.434327], [1.134946, 1.727762, 31.299481], [1.13804, 1.727062, 39.390183], [4.042725, 1.083076, 23.899987], [3.952034, 1.107768, 32.147734], [3.951007, 1.117719, 40.24432], [4.155019, 1.16817, -0.036168], [1.845233, 4.593097, 23.439659], [1.762966, 4.607094, 31.450564], [1.755362, 4.606752, 39.53896], [4.5925, 3.982974, 24.216551], [4.580054, 3.9871, 32.298817], [4.561791, 4.007077, 40.426414], [4.572593, 4.081953, 0.00228], [0.537977, 0.081986, 25.766427], [0.543138, 0.193676, 33.822954], [0.536636, 0.181492, 41.891732], [2.252731, 3.022645, 25.751103], [2.218778, 3.004775, 33.822954], [2.213839, 3.012903, 41.900673], [1.153657, 1.715942, 28.260942], [1.134946, 1.727762, 36.346426], [1.171629, 1.68647, 44.397749], [3.954979, 1.099854, 27.399715], [3.952034, 1.107768, 35.498173], [3.951902, 1.086672, 43.634821], [1.766286, 4.591949, 28.13072], [1.762966, 4.607094, 36.195343], [1.799912, 4.643371, 44.213972], [4.602684, 3.970011, 27.266257], [4.580054, 3.9871, 35.347091], [4.639047, 3.944277, 43.537988], [5.426705, 5.677492, 21.608315], [5.17098, 5.514484, 29.784437], [5.171862, 5.521186, 37.870563], [5.301085, 5.47449, 45.942651], [3.506985, 2.708869, 29.78387], [3.496222, 2.710087, 37.870563], [3.359429, 2.802204, 45.924332], [0.095752, 5.691636, 23.765575], [0.0, 5.714931, 31.799149], [-0.003815, 5.723735, 39.879832], [2.831883, 2.821523, 23.73891], [2.8575, 2.857431, 31.799149], [2.853769, 2.861783, 39.884602], [2.85576, 2.893865, 0.017685], [0.009109, 5.71825, 27.764142], [0.0, 5.714931, 35.846758], [0.044244, 5.754529, 43.883265], [2.871295, 2.858765, 27.764868], [2.8575, 2.857431, 35.846758], [2.787638, 2.841748, 43.922954], [2.907722, 5.510192, 25.694663], [2.888488, 5.485459, 33.822954], [2.88909, 5.493559, 41.918514], [5.672533, 2.734762, 25.721322], [5.653364, 2.673675, 33.822954], [5.647773, 2.698282, 41.930003], [2.840666, 0.165828, 21.83499], [2.828772, 0.230585, 29.776341], [2.826512, 0.229403, 37.870563], [2.785558, 0.216846, 45.921079], [0.073448, 3.047794, 29.76657], [0.061636, 3.041187, 37.870563], [-0.171461, 3.17922, 45.988686]]}}, "run_times": ["r²SCAN relaxation of a strained layer in the DFT code, 4 runs (20 atoms): 29 to 71 s each on 16 vCPUs (AMD EPYC, Intel Xeon).", "r²SCAN bands and permittivity of a strained layer in the DFT code, 2 runs (20 atoms): 64 to 70 s each on 16 vCPUs (AMD EPYC).", "r²SCAN, HSE06, dielectric-dependent hybrid and spin–orbit levels of a strained layer in the DFT code, 2 runs (20 atoms): 148 to 215 s each on 16 vCPUs (AMD EPYC, Intel Xeon).", "r²SCAN relaxation of the superlattice (120 atoms): 321 s on 16 vCPUs (AMD EPYC)."]}